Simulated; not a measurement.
{"formula": "La5Y6Sc", "space_group": "C2/m", "property": "orbital make-up of the electronic states", "method": {"name": "r²SCAN, with Löwdin's projections of the states", "program": "our DFT code", "known_error": "In our tests on 61 crystals, our DFT code and VASP agreed within 0.05 eV on a centre and 1 point on a share nine times in ten, but another choice of orbitals often changes a share by 10 to 60% of itself, and typically moves a centre by 0.1 eV, or by 0.3 for an early metal's d and 0.7 for a metal's p."}, "notes": ["Our DFT code projects the states on free atoms' orbitals, made orthogonal by Löwdin's method, and our own script averages over energy, so counts and shares are approximate.", "A shell's centre is the mean energy of the middle 80% of its filled states, over all its element's atoms, and its marks are the means around their 10% and 90% points. Its count includes its share of the bonds, so a formally empty shell has one too.", "Energies are from the Fermi level, and states are counted down to −12 eV, or −17 for La 5d, Y 4d and Sc 3d. A shell may have gaps between its marks, so its centre is a mean and needn't be a level. Weight in a distant band can pull a mark far out, and the centre too.", "Densities of states are of both spins, and are converged to about 5%, except beside narrow peaks and in dips. Those at the Fermi level are averaged over about 0.1 eV, so beside a steep edge they take in its tail.", "The rest of the states lies in shells that aren't named, such as most elements' outer s, or in no orbital, as between the atoms. Most metals' empty p shells aren't projected on, so their neighbours' counts and shares take in part of that weight.", "The d shells of La, Y and Sc are wide enough to take in part of the neighbours' states, so their weight in the filled states and at the Fermi level can be too high.", "The f shell of La is empty in the free atom, so its count is mixed in from other states, and its weight in the filled states and at the Fermi level depends much on the projection.", "The remaining notes are on the crystal's structure and ground state.", "r²SCAN can give a metal moments that are too large, or that the real one lacks, and can choose the wrong order."], "caution": "The crystal's structure or ground state is in some doubt; see the notes after the results.", "structure": {"cell": {"a": 17.949, "b": 7.255, "c": 6.4, "beta": 89.53}, "sites": [["La", "2a", 0, 0, 0], ["La", "4i", 0.1704, 0, 0.6613], ["La", "4i", 0.3377, 0, 0.3194], ["Y", "4h", 0, 0.2471, 0.5], ["Y", "8j", 0.1633, 0.2501, 0.1656], ["Sc", "2b", 0, 0.5, 0]], "relaxed_in": "r²SCAN", "starting_structure": "a calculated one from the Alexandria database"}, "values": {"filled_shells": {"La 5d": {"electrons_per_atom": 2.5, "centre_eV": -0.98, "lower_mark_eV": -2.0, "upper_mark_eV": -0.2}, "La 4f": {"electrons_per_atom": 0.1, "centre_eV": -0.59, "lower_mark_eV": -1.4, "upper_mark_eV": -0.1}, "Y 4d": {"electrons_per_atom": 1.9, "centre_eV": -0.9, "lower_mark_eV": -1.9, "upper_mark_eV": -0.2}, "Sc 3d": {"electrons_per_atom": 1.6, "centre_eV": -0.74, "lower_mark_eV": -1.8, "upper_mark_eV": -0.2}}, "states_at_the_fermi_level_per_eV_per_atom": 1.0, "mean_states_per_eV_per_atom_in_ranges_from_the_fermi_level": {"−1.5 to 0 eV": 1.33, "−0.3 to 0 eV": 1.05, "0 to 0.3 eV": 1.1, "0 to 1.5 eV": 1.62}, "shares_at_the_fermi_level_percent": {"Y 4d": 40, "La 5d": 38, "Sc 3d": 9, "La 4f": 4, "the rest": 9}, "states_at_the_fermi_level_per_eV_per_atom_of_its_element": {"La 5d": 0.9, "La 4f": 0.11, "Y 4d": 0.8, "Sc 3d": 1.03}}, "ground_state": {"method": "r²SCAN", "program": "our DFT code", "energy_above_hull_meV_per_atom": 54, "magnetic_order": "antiferromagnetic"}, "notes_on_the_results": {"notes": ["Within 1.5 eV of the Fermi level the density of states, per eV and atom and averaged over about 0.1 eV, is highest (2.15) at +1.20 eV. Within 1.5 eV of the Fermi level it is lowest (0.97) at the lower end of that range.", "The remaining notes are on the crystal's structure and ground state.", "Against the structure on which the magnetic orders were first compared, the lowest one's relaxation strains the crystal by up to 1.7% and shifts atoms by up to 0.07 Å."]}, "run_times": {"this_property": ["Our DFT code, r²SCAN single point with density of states, 2 runs (24 atoms, 108 k-points, 500-point k-mesh for the density of states, spin-polarised): 8.7 to 13 min each on 32 vCPUs (AMD EPYC)."]}}